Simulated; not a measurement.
{"formula": "Mg3RhAg2", "space_group": "P-3m1", "property": "plasma frequency and Fermi velocity", "method": {"name": "r²SCAN", "program": "The DFT code and BoltzTraP2 26.3.1", "known_error": "In our tests on 28 metals, its plasma frequencies missed the measured ones by 13% in the median and were mostly too high, most of all in the magnets Fe and FeSn, at 1.7 and 2.6 times the measured."}, "notes": ["BoltzTraP2 interpolated the bands from 846 irreducible k-points. The sums over the Fermi surface are at 300 K, without spin–orbit coupling. The plasma frequency is Drude's, unscreened. All electrons are taken to have one mean free path λ, which isn't calculated. Correlations that make electrons heavier are left out."], "caution": "The crystal's structure or ground state is in some doubt; see the notes after the results.", "values": {"plasma_frequency_eV": 5.85, "rms_fermi_velocity_1e5_m_per_s": 8.69, "resistivity_times_mean_free_path_1e-16_ohm_m2": 13.0, "lowest_plasma_frequency_eV": 5.29, "highest_plasma_frequency_eV": 6.11, "resistivity_times_mean_free_path_along_best_axis_1e-16_ohm_m2": 12.1, "resistivity_times_mean_free_path_along_worst_axis_1e-16_ohm_m2": 15.5}, "structure": {"cell": {"a": 4.543, "c": 11.226}, "sites": [["Mg", "2c", 0, 0, 0.2415], ["Mg", "2d", "1/3", "2/3", 0.0823], ["Mg", "2d", "1/3", "2/3", 0.5915], ["Rh", "2d", "1/3", "2/3", 0.8368], ["Ag", "1a", 0, 0, 0], ["Ag", "1b", 0, 0, 0.5], ["Ag", "2d", "1/3", "2/3", 0.3268]], "relaxed_in": "r²SCAN", "starting_structure": "a calculated one from the Alexandria database"}, "ground_state": {"method": "r²SCAN", "program": "dft", "energy_above_hull_meV_per_atom": 17, "magnetic_order": "none"}, "notes_on_the_results": {"notes": ["The plasma frequency is 6.11 eV in the ab plane and 5.29 along c, with a root mean square of 5.85. On their own k-mesh, these sums have 0.29 states per eV and atom at the Fermi level.", "The resistivity times λ is 12.1 × 10⁻¹⁶ Ω m² in the ab plane and 15.5 along c, with a harmonic mean of 13.0.", "The remaining notes are on the crystal's structure and ground state.", "Another structure of this formula, one from Alexandria in space group P4/mmm, lies 15 meV per atom below the crystal."]}, "run_times": {"this_property": ["r²SCAN single point with band energies (12 atoms, 243 k-points, bands at 54 k-points): 26 s on 4 vCPUs (Intel Xeon).", "r²SCAN single point with band energies, 6 runs (12 atoms, 243 k-points): from 5 s (bands at 119 k-points) to 33 s (bands at 320 k-points) on 16 vCPUs, summing to 1.7 min.", "BoltzTraP2, band interpolation and Boltzmann transport, 4 runs (12 atoms): from 13 s (7 bands, 54 irreducible k-points) to 16 s (7 bands, 846 irreducible k-points) on 4 vCPUs (Intel Xeon), summing to 55 s.", "Together these used 33 vCPU-minutes."]}}